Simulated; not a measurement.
{"formula": "Cr3C", "space_group": "Pnma", "property": "surface energy and work function", "of": {"face": "(0 0 1)", "termination": "C, with 3 Cr at 0.41 Å beneath it as cut"}, "method": {"name": "r²SCAN on a slab", "program": "dft"}, "notes": ["The cut breaks 52.7 Cr–Cr (2.46 to 2.74 Å) and 23.4 Cr–C (2.05 to 2.29 Å) bonds per nm², for the two new faces together.", "The slab is bare and stoichiometric. A learned potential (PET-OMat) chose its cut and starting positions, from which r²SCAN relaxed it.", "The remaining notes are on the crystal's structure and ground state.", "r²SCAN puts the magnetic metals Cr, Fe and Co too low in energy beside many of their compounds, so one that has been made can seem unstable, most of all where that element is among its competing phases.", "r²SCAN can give a metal moments that are too large, or that the real one lacks, and can choose the wrong order."], "caution": "Some of these results are doubtful; see the notes after them.", "values": {"surface_energy_J_per_m2": null, "work_function_eV": null}, "structure": {"cell": {"a": 5.195, "b": 6.581, "c": 4.559}, "sites": [["Cr", "4c", 0.0272, 0.25, 0.1538], ["Cr", "8d", 0.1764, 0.0571, 0.6594], ["C", "4c", 0.3744, 0.25, 0.9326]], "relaxed_in": "r²SCAN", "starting_structure": "a calculated one from the Materials Project", "slab": {"atoms": 48, "thickness_A": 13.7, "surface_cell": {"a": 5.19, "b": 6.58, "gamma": 90.0}}}, "ground_state": {"method": "r²SCAN", "program": "dft", "energy_above_hull_meV_per_atom": 113, "magnetic_order": "ferrimagnetic"}, "notes_on_the_results": {"notes": ["The slab, or the cell that it's set against, may not have kept the crystal's state of spins and orbitals. So its figures are unreliable, and none is given as a value."], "on_the_method": {"known_error": "None applies, since it gives no value."}}, "run_times": {"this_property": ["The learned potential PET-OMat, first guess at the structure, which DFT may not use (16 atoms): 8 s on 4 vCPUs (AMD EPYC).", "The learned potential PET-OMat, screening and relaxations of candidate slabs, 4 runs: from 64 s (at most 96 atoms, 1 face) to 3.9 min (at most 96 atoms, 12 faces) on 16 vCPUs (AMD EPYC), summing to 8.1 min.", "r²SCAN relaxation in a fixed cell, with its SCF unconverged (48 atoms, 42 k-points, spin-polarised, cell with vacuum, 2 steps): 41 min on 16 vCPUs (AMD EPYC).", "r²SCAN relaxation in a fixed cell (48 atoms, 42 k-points, spin-polarised, cell with vacuum, 8 steps): 82 min on 32 vCPUs (AMD EPYC).", "r²SCAN relaxation in a fixed cell, 2 runs (32 atoms, spin-polarised, cell with vacuum): 7.8 min (48 k-points, 7 steps) and 12 min (56 k-points, 9 steps) on 16 vCPUs (AMD EPYC).", "r²SCAN single point, 6 runs (spin-polarised): from 2.1 min (16 atoms, 1,485 k-points) to 9.4 min (48 atoms, 99 k-points, cell with vacuum) on 16 vCPUs, summing to 27 min.", "Together these used 69 vCPU-hours.", "These runs were for 3 cuts of its faces together."]}}